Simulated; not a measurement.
{"series": "AlHCl*, on the clean faces of conductors", "what_changes": "the face", "about": "These values are gathered from the members' own records, and the series may have further members that aren't given here. A pair of members is compared in the methods that have both. The methods disagree on it if two put it in opposite orders, each by more than any stated margin, and it's otherwise too close to tell if one is within that margin. Signs are counted likewise. A percentage is null where the mean size is within the margin. Agreement between methods doesn't show that they're right.", "quantities": [{"quantity": "the energy of Al(solid) + HCl(g) → AlHCl*, in eV", "methods_and_checks": ["Plane-wave PAW DFT. rev-vdW-DF2 made the structures and vibrations, from starts that learned potentials proposed, and r²SCAN+rVV10, optB88-vdW and RPBE are single points on those structures. optB88-vdW is close kin to rev-vdW-DF2, so their agreement shows little, and RPBE has no dispersion, so it binds large fragments too weakly. A star marks what is adsorbed. Each fragment is alone in its cell on a clean face, where a film that grows is crowded and rough. Energies are electronic, with no zero-point energy unless they say so. Against 9 binding energies of H, O and small molecules on Ru, Rh and Ir, derived from measurements, the mean absolute error was 0.33 eV (29% of the mean size) in rev-vdW-DF2, 0.49 (43%) in r²SCAN+rVV10, 0.33 (29%) in optB88-vdW and 0.29 (25%) in RPBE. In rev-vdW-DF2, all of them were too strong. RPBE's error is mostly that of NH₃ and two alkanes, which it binds too weakly or not at all. In rev-vdW-DF2, 7 differences between them of over 0.2 eV (0.61 on average) were 25% off, and 100% had the right sign. So rev-vdW-DF2 missed our pass mark (0.2 eV and 25%, with differences under 50% off and 85% right in sign). Trends between faces are barely tested. No measured case had a halogen, a precursor or a large ligand, or was on Mo or a compound. In all 26 whole reactions that were checked against tabulated enthalpies (of metal halides, carbonyls and RuO₄), all four methods put the way from the gaseous precursor to the film too far uphill, by a mean 1.6 to 1.9 eV a molecule (47% to 57% of the mean size). Their spread doesn't show this error, and how it's shared among the steps is unknown."], "members": [{"member": "Al₃Sc(111)", "rev-vdW-DF2": -1.93, "r²SCAN+rVV10": -1.99, "optB88-vdW": -2.1, "RPBE": -1.55}, {"member": "Al₃Ta(110)", "rev-vdW-DF2": -1.66, "r²SCAN+rVV10": -1.77, "optB88-vdW": -1.78, "RPBE": -1.31}, {"member": "Al₃Ti(110)", "rev-vdW-DF2": -1.88, "r²SCAN+rVV10": -2.0, "optB88-vdW": -2.01, "RPBE": -1.54}, {"member": "Co(0001)", "rev-vdW-DF2": -2.0, "r²SCAN+rVV10": -2.06, "optB88-vdW": -2.15, "RPBE": -1.31}, {"member": "CoAl(110)", "rev-vdW-DF2": -3.18, "r²SCAN+rVV10": -3.49, "optB88-vdW": -3.25, "RPBE": -2.75}, {"member": "Cu(111)", "rev-vdW-DF2": -1.7, "r²SCAN+rVV10": -1.97, "optB88-vdW": -1.83, "RPBE": -1.25}, {"member": "D0₂₃-ZrAl₃(110)", "rev-vdW-DF2": -1.86, "r²SCAN+rVV10": -1.94, "optB88-vdW": -1.99, "RPBE": -1.55}, {"member": "Ir(111)", "note": "It is 1.05 eV higher in rev-vdW-DF2 in the lowest pose found with no bond past the usual limit.", "rev-vdW-DF2": -3.75, "r²SCAN+rVV10": -4.15, "optB88-vdW": -3.85, "RPBE": -3.23}, {"member": "IrAl(110)", "note": "It is 0.77 eV higher in rev-vdW-DF2 in the lowest pose found with no bond past the usual limit.", "rev-vdW-DF2": -3.42, "r²SCAN+rVV10": -3.79, "optB88-vdW": -3.47, "RPBE": -3.03}, {"member": "Mo(110)", "note": "In DFT 1 of its 5 starts didn't stay whole, and the lowest of those became AlCl* + H*, so this minimum may be a high and short-lived one, whose energy is no guide to how strongly the face binds it.", "rev-vdW-DF2": -2.82, "r²SCAN+rVV10": -3.02, "optB88-vdW": -2.95, "RPBE": -2.45}, {"member": "Ni(111)", "note": "In DFT 2 of its 4 starts didn't stay whole, and the lowest of those became AlCl* + H*, so this minimum may be a high and short-lived one, whose energy is no guide to how strongly the face binds it.", "rev-vdW-DF2": -2.21, "r²SCAN+rVV10": -2.3, "optB88-vdW": -2.39, "RPBE": -1.54}, {"member": "NiAl(100)", "rev-vdW-DF2": -2.47, "r²SCAN+rVV10": -2.62, "optB88-vdW": -2.65, "RPBE": -2.19}, {"member": "NiAl(110)", "rev-vdW-DF2": -2.08, "r²SCAN+rVV10": -2.35, "optB88-vdW": -2.17, "RPBE": -1.7}, {"member": "Ni₂Al₃(10-11)", "rev-vdW-DF2": -2.05, "r²SCAN+rVV10": -2.13, "optB88-vdW": -2.22, "RPBE": -1.84}, {"member": "Rh(111)", "note": "It is 0.83 eV higher in rev-vdW-DF2 in the lowest pose found with no bond past the usual limit. In DFT 2 of its 6 starts didn't stay whole, and the lowest of those became AlH* + Cl*, so this minimum may be a high and short-lived one, whose energy is no guide to how strongly the face binds it.", "rev-vdW-DF2": -3.38, "r²SCAN+rVV10": -3.68, "optB88-vdW": -3.49, "RPBE": -2.85}, {"member": "RhAl(110)", "note": "It is 0.61 eV higher in rev-vdW-DF2 in the lowest pose found with no bond past the usual limit.", "rev-vdW-DF2": -2.99, "r²SCAN+rVV10": -3.27, "optB88-vdW": -3.06, "RPBE": -2.58}, {"member": "Ru(0001)", "rev-vdW-DF2": -3.21, "r²SCAN+rVV10": -3.48, "optB88-vdW": -3.3, "RPBE": -2.71}, {"member": "RuAl(100)", "rev-vdW-DF2": -1.88, "r²SCAN+rVV10": -1.78, "optB88-vdW": -2.05, "RPBE": -1.45}, {"member": "RuAl(110)", "rev-vdW-DF2": -3.34, "r²SCAN+rVV10": -3.63, "optB88-vdW": -3.42, "RPBE": -2.91}, {"member": "W(110)", "rev-vdW-DF2": -3.0, "r²SCAN+rVV10": -3.3, "optB88-vdW": -3.11, "RPBE": -2.65}, {"member": "γ-TiAl(110)", "note": "In DFT 1 of its 4 starts didn't stay whole, and the lowest of those became AlCl* + H*, so this minimum may be a high and short-lived one, whose energy is no guide to how strongly the face binds it.", "rev-vdW-DF2": -1.99, "r²SCAN+rVV10": -2.15, "optB88-vdW": -2.13, "RPBE": -1.67}, {"member": "η₂-CuAl(001)", "rev-vdW-DF2": -1.91, "r²SCAN+rVV10": -1.91, "optB88-vdW": -2.14, "RPBE": -1.57}, {"member": "θ-CuAl₂(001)", "rev-vdW-DF2": -1.7, "r²SCAN+rVV10": -1.75, "optB88-vdW": -1.96, "RPBE": -1.46}, {"member": "θ-CuAl₂(101)", "rev-vdW-DF2": -1.6, "r²SCAN+rVV10": -1.71, "optB88-vdW": -1.74, "RPBE": -1.26}], "agreement": {"margin": 0.05, "all methods but RPBE": {"on_each_member's_sign": {"agree": 24, "disagree": 0}, "on_each_pair's_order": {"agree": 235, "disagree": 5, "too_close_to_tell": 36}}, "all methods": {"on_each_member's_sign": {"agree": 24, "disagree": 0}, "on_each_pair's_order": {"agree": 222, "disagree": 17, "too_close_to_tell": 37}}, "r²SCAN+rVV10 against rev-vdW-DF2": {"on_each_member's_sign": {"agree": 24, "disagree": 0}, "on_each_pair's_order": {"agree": 246, "disagree": 2, "too_close_to_tell": 28}, "mean_difference": -0.176, "mean_absolute_difference_as_percent_of_the_mean_size": 7.6, "mean_absolute_difference_in_changes_between_members_as_percent_of_their_mean_size": 18.9}, "optB88-vdW against rev-vdW-DF2": {"on_each_member's_sign": {"agree": 24, "disagree": 0}, "on_each_pair's_order": {"agree": 246, "disagree": 0, "too_close_to_tell": 30}, "mean_difference": -0.133, "mean_absolute_difference_as_percent_of_the_mean_size": 5.5, "mean_absolute_difference_in_changes_between_members_as_percent_of_their_mean_size": 7.3}, "RPBE against rev-vdW-DF2": {"on_each_member's_sign": {"agree": 24, "disagree": 0}, "on_each_pair's_order": {"agree": 237, "disagree": 9, "too_close_to_tell": 30}, "mean_difference": 0.403, "mean_absolute_difference_as_percent_of_the_mean_size": 16.7, "mean_absolute_difference_in_changes_between_members_as_percent_of_their_mean_size": 16.4}}}]}